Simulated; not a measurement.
{"formula": "K2BaCaCl6", "space_group": "P2_1/c", "property": "spin–orbit splittings at the band edges", "method": {"name": "r²SCAN with spin–orbit coupling", "program": "dft", "known_error": "In our tests on 11 semiconductors with no atom heavier than tellurium, r²SCAN's split-off energies were typically 5% under the measured ones (in Carrier and Wei, arXiv:cond-mat/0403409), while its gaps are usually too narrow, and its spin splittings have had only one test against measurement (Sakano et al., arXiv:1205.3005)."}, "notes": ["The bands, and so the gap, were made self-consistent with spin–orbit coupling, with no atom moved.", "The crystal has an inversion, which with time reversal keeps every level twofold, so no band's spins are split.", "Coordinates of k are in the reciprocal axes of the conventional cell.", "The remaining notes are on the crystal's structure and ground state.", "The gap of a halide in r²SCAN+rVV10 is typically 25 to 35% too narrow, by our tests."], "structure": {"cell": {"a": 7.336, "b": 7.903, "c": 12.882, "beta": 124}, "sites": [["K", "4e", 0.2828, 0.0821, 0.7517], ["Ba", "2a", 0, 0, 0], ["Ca", "2d", 0.5, 0, 0.5], ["Cl", "4e", 0.1301, 0.0554, 0.2664], ["Cl", "4e", 0.2674, 0.6799, 0.0671], ["Cl", "4e", 0.4037, 0.2064, 0.0727]], "relaxed_in": "r²SCAN+rVV10", "starting_structure": "a calculated one from the Alexandria database"}, "values": {"r²SCAN_gap_without_the_coupling_eV": 6.14, "r²SCAN_gap_with_the_coupling_eV": 6.13, "valence_top_at": "zone-boundary point k = (0.5, 0, 0)", "conduction_bottom_at": "Γ", "valence_spin_splitting_meV": 0, "valence_spin_splitting_coefficient_α_eV_Å": 0, "conduction_spin_splitting_meV": 0, "conduction_spin_splitting_coefficient_α_eV_Å": 0}, "ground_state": {"method": "r²SCAN+rVV10", "program": "dft", "energy_above_hull_meV_per_atom": 53, "magnetic_order": "none"}, "notes_on_the_results": {"notes": ["Without the coupling, neither edge is a threefold level that lies clear of the other bands, so no split-off energy is given."]}, "run_times": {"this_property": ["r²SCAN single point (20 atoms, 18 k-points): 23 s on 4 vCPUs (Intel Xeon).", "r²SCAN single point (20 atoms, 72 k-points): 17 s on 16 vCPUs (Intel Xeon).", "r²SCAN single point with band energies, 2 runs (20 atoms, 18 k-points): 18 s (bands at 40 k-points) and 33 s (bands at 54 k-points) on 16 vCPUs (Intel Xeon).", "r²SCAN+SOC single point with band energies (20 atoms, 18 k-points, with a search for the band edges over many further k-points): 41 s on 16 vCPUs (Intel Xeon).", "Together these used 31 vCPU-minutes."]}}